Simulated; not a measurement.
{"formula": "Ca3Zn2In", "space_group": "Cmmm", "property": "relaxed structure and formation energy", "method": {"name": "r²SCAN", "program": "dft", "known_error": "On alloys and other crystals with few anions or none in our tests, it missed measured formation enthalpies by 0.05 eV per atom and volumes by 1.5% on average. Its competing phases and elements may have used any of our builds. Put on one zero, their energies agreed within 0.13 meV per atom in nine of ten, but about one magnetic run in fifty ended in another state."}, "notes": ["A learned potential took the relaxation's first steps, and DFT finished it. No distortion of lower symmetry was looked for, except any that an order of spins or orbitals brings, so the crystal may be unstable against one.", "The hull is built from a list of measured and predicted phases of these elements, in the same method. Most of those were relaxed by a learned potential and then loosely by DFT, which in a few left the potential's cell as it was.", "The states at the Fermi level are averaged over about 0.1 eV.", "A label such as Ca1 counts that element's sites, in the structure's order.", "The formation energy is relative to fcc Ca, hcp Zn and tetragonal In.", "Our list of phases has no other structure of this formula, so none was compared."], "structure": {"cell": {"a": 5.264, "b": 15.77, "c": 3.726}, "sites": [["Ca", "2a", 0, 0, 0], ["Ca", "4i", 0, 0.3276, 0], ["Zn", "4j", 0, 0.1626, 0.5], ["In", "2c", 0.5, 0, 0.5]], "relaxed_in": "r²SCAN", "before_relaxation": {"source": "a calculated one from the Alexandria database", "space_group": "Cmmm", "cell": {"a": 5.233, "b": 15.629, "c": 3.855}, "sites": [["Ca", "2a", 0, 0, 0], ["Ca", "4i", 0, 0.3283, 0], ["Zn", "4j", 0, 0.1616, 0.5], ["In", "2c", 0.5, 0, 0.5]]}}, "values": {"formation_energy_eV_per_atom": -0.347, "energy_above_hull_meV_per_atom": 45, "cohesive_energy_eV_per_atom": 2.28, "band_gap_eV": 0.0, "states_at_fermi_level_per_eV_per_atom": 0.55, "unenhanced_sommerfeld_coefficient_mJ_per_K2_per_mol_of_atoms": 1.29, "density_g_per_cm3": 3.93, "volume_Å3_per_atom": 25.78, "magnetic_order": "none", "dimensions_of_bonding": 3, "is_polar": false, "nearest_neighbours_Å": {"Ca–Zn": 3.17, "Ca–In": 3.22}, "neighbours": {"Ca1": "4 Zn at 3.17 Å, 4 In at 3.22 Å and 6 Ca (2 at 3.73 and 4 at 3.78 Å)", "Ca2": "6 Zn (2 at 3.20 and 4 at 3.23 Å), 2 In at 3.30 Å and 6 Ca (2 at 3.59, 2 at 3.73 and 2 at 3.78 Å)", "Zn": "8 Ca (2 at 3.17, 2 at 3.20 and 4 at 3.23 Å)", "In": "8 Ca (4 at 3.22 and 4 at 3.30 Å), 4 Zn at 3.67 Å and 2 In at 3.73 Å"}, "shortest_distances_of_other_pairs_Å": {"Zn–Zn": 3.73}, "lowest_mixture_of_other_formulas": [{"formula": "Ca2In", "space_group": "Pnma", "share_of_atoms": 0.5, "formation_energy_eV_per_atom": -0.468, "structure_is_from": "the Materials Project"}, {"formula": "CaZn2", "space_group": "Imma", "share_of_atoms": 0.5, "formation_energy_eV_per_atom": -0.318, "structure_is_from": "the Materials Project"}], "energy_above_that_mixture_meV_per_atom": 45}, "notes_on_the_results": {"notes": ["The relaxed crystal is itself among the listed phases, one from Alexandria.", "No lower state came from starting with parallel or opposed spins."]}, "run_times": {"relaxation_and_ground_state": ["The learned potential PET-MAD, first guess at the structure, which DFT may not use (6 atoms): 16 s on 4 vCPUs (AMD EPYC).", "r²SCAN single point, 12 runs: from 8 s (6 atoms, 240 k-points, light settings) to 35 s (12 atoms, 120 k-points, spin-polarised, light settings) on 4 vCPUs (AMD EPYC), summing to 4.3 min.", "r²SCAN single point (12 atoms, 144 k-points, spin-polarised, light settings): 10 s on 16 vCPUs (AMD EPYC).", "r²SCAN relaxation (6 atoms, 240 k-points, 4 steps): 19 s on 4 vCPUs (AMD EPYC).", "r²SCAN relaxation (6 atoms, 560 k-points, 5 steps): 10 s on 16 vCPUs (AMD EPYC).", "r²SCAN single point with band energies (6 atoms, 288 k-points, bands at 236 k-points): 7 s on 16 vCPUs (AMD EPYC).", "Together these used 27 vCPU-minutes."]}}